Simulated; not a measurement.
{"formula": "Ti2Pd6Pt", "space_group": "C2/m", "property": "orbital make-up of the electronic states", "method": {"name": "r²SCAN, with Löwdin's projections of the states", "program": "our DFT code", "known_error": "In our tests on 61 crystals, our DFT code and VASP agreed within 0.05 eV on a centre and 1 point on a share nine times in ten, but another choice of orbitals often changes a share by 10 to 60% of itself, and typically moves a centre by 0.1 eV, or by 0.3 for an early metal's d and 0.7 for a metal's p."}, "notes": ["Our DFT code projects the states on free atoms' orbitals, made orthogonal by Löwdin's method, and our own script averages over energy, so counts and shares are approximate.", "A shell's centre is the mean energy of the middle 80% of its filled states, over all its element's atoms, and its marks are the means around their 10% and 90% points. Its count includes its share of the bonds, so a formally empty shell has one too.", "Energies are from the Fermi level, and states are counted down to −12 eV, or −17 for Ti 3d. A shell may have gaps between its marks, so its centre is a mean and needn't be a level. Weight in a distant band can pull a mark far out, and the centre too.", "Densities of states are of both spins, and are converged to about 5%, except beside narrow peaks and in dips. Those at the Fermi level are averaged over about 0.1 eV, so beside a steep edge they take in its tail.", "The rest of the states lies in shells that aren't named, such as most elements' outer s, or in no orbital, as between the atoms. Most metals' empty p shells aren't projected on, so their neighbours' counts and shares take in part of that weight.", "These states are calculated without spin–orbit coupling, which would split Pt 5d."], "structure": {"cell": {"a": 8.838, "b": 3.91, "c": 8.243, "beta": 109.62}, "sites": [["Ti", "4i", 0.3348, 0, 0.7781], ["Pd", "4i", 0.0016, 0, 0.6682], ["Pd", "4i", 0.3323, 0, 0.4452], ["Pd", "4i", 0.3336, 0, 0.1085], ["Pt", "2a", 0, 0, 0]], "relaxed_in": "r²SCAN", "starting_structure": "a calculated one from the Alexandria database"}, "values": {"filled_shells": {"Ti 3d": {"electrons_per_atom": 2.6, "centre_eV": -2.5, "lower_mark_eV": -5.1, "upper_mark_eV": -0.3}, "Pd 4d": {"electrons_per_atom": 9.3, "centre_eV": -3.13, "lower_mark_eV": -5.1, "upper_mark_eV": -1.1}, "Pt 5d": {"electrons_per_atom": 9.0, "centre_eV": -3.59, "lower_mark_eV": -5.4, "upper_mark_eV": -1.1}}, "states_at_the_fermi_level_per_eV_per_atom": 0.73, "mean_states_per_eV_per_atom_in_ranges_from_the_fermi_level": {"−1.5 to 0 eV": 0.95, "−0.3 to 0 eV": 0.55, "0 to 0.3 eV": 0.77, "0 to 1.5 eV": 0.83}, "shares_at_the_fermi_level_percent": {"Ti 3d": 43, "Pd 4d": 30, "Pt 5d": 5, "the rest": 22}, "states_at_the_fermi_level_per_eV_per_atom_of_its_element": {"Ti 3d": 1.4, "Pd 4d": 0.33, "Pt 5d": 0.33}}, "ground_state": {"method": "r²SCAN", "program": "our DFT code", "energy_above_hull_meV_per_atom": 63, "magnetic_order": "none"}, "notes_on_the_results": {"notes": ["Within 1.5 eV of the Fermi level the density of states, per eV and atom and averaged over about 0.1 eV, is highest (1.95) at the upper end of that range. Within 1.5 eV of the Fermi level it is lowest (0.50) at −0.20 eV."]}, "run_times": {"this_property": ["Our DFT code, r²SCAN single point with density of states (9 atoms, 10×10×10 k-mesh, 19×19×19 k-mesh for the density of states): 1.8 min on 16 vCPUs (AMD EPYC)."]}}